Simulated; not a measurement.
{"material": "Imm2 Cu₂SnTe₃(101) on Fm-3m Al(111)", "family": "joints between two conductors", "design": {"substrate": "Al", "film": "Cu2SnTe3", "fit": 1}, "method": "One abrupt interface between two stoichiometric slabs in vacuum, at 0 K, with the film strained to the substrate. Indices are on the axes of each space group's standard setting. Each crystal was relaxed beforehand in r²SCAN+rVV10 in VASP. The learned potential PET-MAD ranked its faces and endings, and with D3 chose the arrangement, and but for magnetic metals and some other magnets set the film's thinning and inner displacements and each slab's far face, which DFT holds as they are. r²SCAN+rVV10 in our DFT code (PAW, 480 eV, dipole correction) relaxed up to 6 Å on each side of the interface, and the same atoms of each slab alone, for up to three pairs of endings. The values are those of the pair with the highest work of separation less the cost of its two cuts, which is the potential's less what the bare slabs gain in DFT.", "check_against_measurements": {"summary": "The works were compared with published values for 30 pairs. The 6 pairs of solid elements, whose values rest on estimated surface energies, were 0.27 J/m² off (root mean square), but the 24 of a metal on a carbide, nitride or boride, mostly measured as liquid drops and then raised by 28% (the median by which the solid metals' calculated surface energies exceed their liquids' measured surface tensions), were 1.3 J/m² too high on average, and their differences hardly beat predicting none (1.15 against 1.26 J/m²). The work functions of 41 faces, nearly all of elements, were 0.31 eV off, and 0.11 eV too low on average. Works between other compounds, and the distance, are unchecked. About a fifth of the library was added after this comparison: most of its magnets, ordered alloys and semimetals, every crystal of over 24 atoms, and those with Pr, Nd or a noble gas.", "properties": {"work of separation": {"bar": "missed, with an error in a change of 1.18 J/m², against a bar of 0.45 and 1.44 for predicting no change", "least_change_taken_as_resolved": "1.45 J/m²"}, "contact potential": {"bar": "missed, with an error in a change of 0.41 eV, against a bar of 0.30 and 0.82 for predicting no change", "least_change_taken_as_resolved": "0.45 eV"}}}, "warnings": ["Nothing tests how far the two crystals would react in time, or whether this interface could be grown. Other faces, endings or oxygen contents can give very different values."], "caution": "Some of these results are doubtful; see the notes after them.", "substrate": {"formula": "Al", "space_group": "Fm-3m", "lattice_lengths_A": [3.978, 3.978, 3.978], "face": "(111)", "cells_in_the_ending": 1, "outer_planes_before_relaxing": "Al, Al at 2.3 Å", "bare_work_function_eV": 4.11}, "film": {"formula": "Cu2SnTe3", "space_group": "Imm2", "lattice_lengths_A": [4.349, 12.919, 6.039], "face": "(101)", "cells_in_the_ending": 1, "outer_planes_before_relaxing": "Cu₂Sn, Te₃ at 0.9 Å", "on_the_relaxed_bare_face": "each element's outermost atom lies at a depth of 0.0 Å for Sn, 1.3 Å for Cu and 1.3 Å for Te", "note": "The lattice lengths are the unstrained crystal's, and the bare levels the strained film's.", "bare_work_function_eV": 4.42}, "fit": "1 cell of Cu₂SnTe₃(101) on 7 of Al(111), with [1-1-1] along [2-31], in 48.0 Å² and 66 atoms; the film is strained by +0.0% and −0.2% in the plane and +0.2% along its normal", "values": {"work_of_separation_J_per_m2": 1.12, "shortest_distance_across_A": 2.54, "contact_potential_eV": 0.31}, "standard_errors": {}, "definitions": {"work_of_separation_J_per_m2": "The energy to part the interface into two relaxed slabs, with the film still strained.", "shortest_distance_across_A": "The shortest distance between an atom of the substrate and one of the film.", "contact_potential_eV": "The film's work function less the substrate's, on the bare faces that join."}, "search": ["the learned potential PET-MAD, with D3's dispersion, relaxed 32 placings, and has a work of separation of 1.23 J/m² for this one", "Cu₂SnTe₃ ends, before relaxing and in one cell of its face, in Cu₂Sn, Te₃ at 0.9 Å"], "other_endings": [], "bonding": "shortest distance across 2.54 Å (Cu–Al, the film's atom first); contacts within 1.17 times their covalent radii and 0.7 Å of both atoms' shortest: Cu–Al 12.5 per nm² at 2.54–2.62 Å, Sn–Al 2.1 per nm² at 2.66 Å", "structure": {"cell_A": [[-1.406, 7.308, 0.0], [-5.625, -4.872, 0.0], [0.0, 0.0, 38.4]], "symbols": "Al Al Al Al Al Al Al Al Al Al Al Al Al Al Al Al Al Al Al Al Al Al Al Al Al Al Al Al Al Al Al Al Al Al Al Al Al Al Al Al Al Al Te Te Te Sn Cu Cu Te Te Te Sn Cu Cu Te Te Te Sn Cu Cu Te Te Te Sn Cu Cu", "substrate_atoms": 42, "positions_from_the_learned_potential_A": [[-2.81, -1.63, 6.5], [-4.22, -0.82, 8.82], [-4.22, -2.44, 11.12], [-2.81, -1.62, 13.41], [-4.22, -0.81, 15.74], [-4.23, -2.47, 18.06], [-4.22, 0.8, 6.5], [-5.62, 1.62, 8.82], [-5.63, -0.0, 11.12], [-4.22, 0.81, 13.41], [-5.63, 1.62, 15.73], [-5.66, 0.03, 18.04], [-1.41, 0.8, 6.5], [-2.81, 1.62, 8.82], [-2.81, -0.0, 11.12], [-1.41, 0.81, 13.41], [-2.82, 1.63, 15.74], [-2.83, -0.02, 18.03], [-2.81, 3.24, 6.5], [-4.22, 4.06, 8.82], [-4.22, 2.44, 11.12], [-2.81, 3.25, 13.41], [-4.25, 4.05, 15.65], [-4.2, 2.45, 18.02], [-5.63, 3.24, 6.5], [-5.62, -3.25, 8.82], [-1.41, 7.31, 11.12], [-5.63, 3.25, 13.41], [-5.63, -3.24, 15.74], [-0.05, 0.0, 18.03], [-5.63, -1.63, 6.5], [-1.4, 4.06, 8.82], [-1.41, 2.44, 11.12], [-5.63, -1.62, 13.41], [-1.39, 4.05, 15.67], [-1.39, 2.47, 18.07], [-1.41, 5.67, 6.5], [-1.4, -0.82, 8.82], [-2.81, 4.87, 11.12], [-1.41, 5.68, 13.41], [-1.41, -0.78, 15.65], [-2.84, 4.88, 17.82], [-6.38, 1.7, 31.9], [-2.25, 2.24, 31.9], [-3.86, -1.6, 31.89], [-2.76, 4.84, 31.12], [-5.57, -3.29, 30.98], [-4.16, 0.78, 30.98], [-4.02, 0.91, 28.41], [-5.54, -3.48, 28.41], [-2.91, 4.89, 28.22], [-5.95, -0.88, 27.53], [-4.68, 3.18, 27.44], [-1.84, 0.02, 27.45], [-1.62, 0.08, 24.9], [-4.54, 3.0, 24.89], [-6.17, -0.8, 24.67], [-3.57, -1.7, 23.98], [-2.27, 2.33, 23.94], [-6.46, 1.65, 23.94], [-6.31, 1.77, 21.37], [-2.26, 2.13, 21.36], [-3.9, -1.59, 21.13], [-2.62, 4.79, 20.45], [-5.66, -3.35, 20.05], [-4.21, 0.85, 20.01]], "relaxed_positions_A": [[-2.81, -1.63, 6.5], [-4.22, -0.82, 8.82], [-4.22, -2.44, 11.12], [-2.81, -1.62, 13.41], [-4.22, -0.8, 15.77], [-4.22, -2.46, 18.09], [-4.22, 0.8, 6.5], [-5.62, 1.62, 8.82], [-5.63, 0.0, 11.12], [-4.22, 0.81, 13.41], [-5.61, 1.62, 15.76], [-5.62, 0.04, 18.1], [-1.41, 0.8, 6.5], [-2.81, 1.62, 8.82], [-2.81, 0.0, 11.12], [-1.41, 0.81, 13.41], [-2.82, 1.62, 15.75], [-2.82, -0.01, 18.1], [-2.81, 3.24, 6.5], [-4.22, 4.06, 8.82], [-4.22, 2.44, 11.12], [-2.81, 3.25, 13.41], [-4.23, 4.06, 15.7], [-4.19, 2.45, 18.07], [-5.63, 3.24, 6.5], [-5.62, -3.25, 8.82], [-1.41, 7.31, 11.12], [-5.63, 3.25, 13.41], [-5.62, -3.24, 15.75], [-0.02, 0.02, 18.07], [-5.63, -1.63, 6.5], [-1.4, 4.06, 8.82], [-1.41, 2.44, 11.12], [-5.63, -1.62, 13.41], [-1.39, 4.06, 15.71], [-1.37, 2.46, 18.08], [-1.41, 5.67, 6.5], [-1.4, -0.82, 8.82], [-2.81, 4.87, 11.12], [-1.41, 5.68, 13.41], [-1.41, -0.79, 15.7], [-2.81, 4.88, 17.92], [-6.36, 1.7, 31.99], [-2.23, 2.25, 32.0], [-3.84, -1.59, 31.99], [-2.74, 4.85, 31.22], [-5.55, -3.28, 31.08], [-4.14, 0.79, 31.08], [-4.0, 0.91, 28.51], [-5.51, -3.47, 28.51], [-2.89, 4.9, 28.32], [-5.92, -0.87, 27.63], [-4.66, 3.18, 27.53], [-1.81, 0.03, 27.54], [-1.6, 0.09, 24.99], [-4.52, 3.01, 24.99], [-6.16, -0.78, 24.76], [-3.55, -1.7, 24.08], [-2.25, 2.33, 24.02], [-6.44, 1.66, 24.01], [-6.31, 1.81, 21.44], [-2.27, 2.15, 21.44], [-3.93, -1.56, 21.21], [-2.65, 4.83, 20.58], [-5.68, -3.32, 20.09], [-4.2, 0.88, 20.09]], "largest_force_eV_per_A": 0.009}, "notes_on_the_results": {"warnings": ["Cu₂SnTe₃ has few states at its Fermi level, which its faces, strain or doping can therefore move, and it's calculated without spin–orbit coupling."]}, "run_times": ["structure search with the learned potential PET-MAD and D3 (66 atoms): 127 s on 16 vCPUs (AMD EPYC).", "r²SCAN+rVV10 relaxation of a slab in our DFT code, 3 runs (24 to 66 atoms): 19 to 182 s each on 16 vCPUs (AMD EPYC, Intel Xeon).", "r²SCAN+rVV10 single point of a slab in our DFT code, 3 runs (24 to 66 atoms): 65 to 524 s each on 16 vCPUs (Intel Xeon)."]}